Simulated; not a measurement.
{"formula": "Ti5Ru4Ga", "space_group": "P4/mmm", "property": "Mössbauer parameters", "of": {"nucleus": "99Ru"}, "method": {"name": "r²SCAN", "program": "dft", "known_error": "In our tests its isomer shifts missed 11 measured ones by 0.06 mm/s on average, of a range of 1.9."}, "notes": ["The parameters are for atoms at rest. Velocities are for the γ ray of 89.4 keV. The coupling is eQVzz, for the excited level's tabulated quadrupole moment Q of +231 mb (Stone, IAEA, INDC(NDS)-0833, 2021). A site's number counts its element's sites in the structure's order.", "The isomer shift is against Ru metal, from the density at the nucleus by a straight line that is fitted to the measured shifts of 11 sites. Four of those are complex ions, which we calculated in salts of our own choice. We haven't compared this nucleus's calculated couplings with measured ones."], "caution": "Some of these results are doubtful; see the notes after them.", "structure": {"cell": {"a": 3.086, "c": 15.35}, "sites": [["Ti", "1a", 0, 0, 0], ["Ti", "2g", 0, 0, 0.1977], ["Ti", "2g", 0, 0, 0.3936], ["Ru", "2h", 0.5, 0.5, 0.0994], ["Ru", "2h", 0.5, 0.5, 0.2986], ["Ga", "1d", 0.5, 0.5, 0.5]], "relaxed_in": "r²SCAN", "starting_structure": "a calculated one from the Alexandria database"}, "values": {"sites": {"Ru1": {"isomer_shift_mm_per_s": 0.02, "quadrupole_coupling_mm_per_s": 0.01}, "Ru2": {"isomer_shift_mm_per_s": 0.06, "quadrupole_coupling_mm_per_s": 0.12, "Vzz_1e21_V_per_m2": 1.54, "asymmetry": 0, "Vzz_axis": "along c"}}, "mean_isomer_shift_mm_per_s": 0.04}, "ground_state": {"method": "r²SCAN", "program": "dft", "energy_above_hull_meV_per_atom": 34, "magnetic_order": "none"}, "notes_on_the_results": {"notes": ["At Ru1, a coarser mesh of k-points changes the quadrupole coupling by 0.01 mm/s.", "So its gradient, in 10²¹ V/m², isn't given as a value: Vzz = +0.077 along c and η = 0.", "By Löwdin's projections, Ru1's d orbitals hold 7.42 electrons, and dxy + dx²−y² − (dxz + dyz)/2 − dz² is 0.00, with z along the axis of Vzz; Ru2's d orbitals hold 7.39 electrons, and dxy + dx²−y² − (dxz + dyz)/2 − dz² is +0.01, with z along the axis of Vzz. These counts move charge from anions to cations, so they compare only between sites with like neighbours, and to about 0.03 electron. A positive imbalance makes Vzz more positive, but uneven p orbitals, which aren't counted, often outweigh it."]}, "run_times": {"this_property": ["r²SCAN single point with electric field gradients, 2 runs (10 atoms): 11 s (1,350 k-points) and 19 s (2,704 k-points) on 16 vCPUs (AMD EPYC).", "r²SCAN single point (10 atoms, 576 k-points): 39 s on 4 vCPUs (AMD EPYC).", "Together these used 11 vCPU-minutes."]}}